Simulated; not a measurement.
{"formula": "LaAu5Ga3", "space_group": "Cmcm", "property": "orbital make-up of the electronic states", "method": {"name": "r²SCAN, with Löwdin's projections of the states", "program": "our DFT code", "known_error": "In our tests on 61 crystals, our DFT code and VASP agreed within 0.05 eV on a centre and 1 point on a share nine times in ten, but another choice of orbitals often changes a share by 10 to 60% of itself, and typically moves a centre by 0.1 eV, or by 0.3 for an early metal's d and 0.7 for a metal's p."}, "notes": ["Our DFT code projects the states on free atoms' orbitals, made orthogonal by Löwdin's method, and our own script averages over energy, so counts and shares are approximate.", "A shell's centre is the mean energy of the middle 80% of its filled states, over all its element's atoms, and its marks are the means around their 10% and 90% points. Its count includes its share of the bonds, so a formally empty shell has one too.", "Energies are from the Fermi level, and states are counted down to −12 eV, or −17 for La 5d, Ga 4s and Ga 4p. A shell may have gaps between its marks, so its centre is a mean and needn't be a level. Weight in a distant band can pull a mark far out, and the centre too.", "Densities of states are of both spins, and are converged to about 5%, except beside narrow peaks and in dips. Those at the Fermi level are averaged over about 0.1 eV, so beside a steep edge they take in its tail.", "The rest of the states lies in shells that aren't named, such as most elements' outer s, or in no orbital, as between the atoms. Most metals' empty p shells aren't projected on, so their neighbours' counts and shares take in part of that weight.", "The d shell of La is wide enough to take in part of the neighbours' states, so its weight in the filled states and at the Fermi level can be too high.", "The f shell of La is empty in the free atom, so its count is mixed in from other states, and its weight in the filled states and at the Fermi level depends much on the projection.", "These states are calculated without spin–orbit coupling, which would split Au 5d."], "values": {"filled_shells": {"La 5d": {"electrons_per_atom": 1.9, "centre_eV": -2.62, "lower_mark_eV": -6.5, "upper_mark_eV": -0.4}, "La 4f": {"electrons_per_atom": 0.2, "centre_eV": -2.06, "lower_mark_eV": -5.4, "upper_mark_eV": -0.2}, "Au 5d": {"electrons_per_atom": 9.6, "centre_eV": -5.09, "lower_mark_eV": -6.6, "upper_mark_eV": -3.6}, "Ga 4s": {"electrons_per_atom": 1.4, "centre_eV": -6.74, "lower_mark_eV": -9.5, "upper_mark_eV": -1.4}, "Ga 4p": {"electrons_per_atom": 2.4, "centre_eV": -3.75, "lower_mark_eV": -7.3, "upper_mark_eV": -0.6}}, "states_at_the_fermi_level_per_eV_per_atom": 0.32, "mean_states_per_eV_per_atom_in_ranges_from_the_fermi_level": {"−1.5 to 0 eV": 0.36, "−0.3 to 0 eV": 0.32, "0 to 0.3 eV": 0.34, "0 to 1.5 eV": 0.72}, "shares_at_the_fermi_level_percent": {"Ga 4p": 39, "La 5d": 21, "Au 5d": 14, "Ga 4s": 8, "La 4f": 4, "the rest": 15}, "states_at_the_fermi_level_per_eV_per_atom_of_its_element": {"La 5d": 0.6, "La 4f": 0.1, "Au 5d": 0.079, "Ga 4s": 0.073, "Ga 4p": 0.37}}, "structure": {"cell": {"a": 3.994, "b": 13.31, "c": 13.697}, "sites": [["La", "4c", 0, 0.1783, 0.25], ["Au", "4a", 0, 0, 0], ["Au", "8f", 0, 0.1979, 0.5983], ["Au", "8f", 0, 0.5073, 0.6507], ["Ga", "4c", 0, 0.9088, 0.25], ["Ga", "8f", 0, 0.3666, 0.5198]], "relaxed_in": "r²SCAN", "starting_structure": "a calculated one from the Alexandria database"}, "ground_state": {"method": "r²SCAN", "program": "our DFT code", "energy_above_hull_meV_per_atom": 50, "magnetic_order": "none"}, "notes_on_the_results": {"notes": ["Within 1.5 eV of the Fermi level the density of states, per eV and atom and averaged over about 0.1 eV, is highest (4.04) at the upper end of that range. Within 1.5 eV of the Fermi level it is lowest (0.28) at the lower end of that range."]}, "run_times": {"this_property": ["Our DFT code, r²SCAN single point with density of states (18 atoms, 243 k-points, 1,445-point k-mesh for the density of states): 2.6 min on 16 vCPUs (Intel Xeon)."]}}